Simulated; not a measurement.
{"formula": "Ba2Fe2OSe2F2", "space_group": "I4/mmm", "property": "lattice thermal conductivity", "of": {"temperature_K": 300}, "method": {"name": "the phonons' Boltzmann equation with three-phonon, four-phonon and isotope scattering but none by spins, and wave-like tunnelling between branches, on forces from r²SCAN", "program": "The DFT code, phono3py 4.13 and FourPhonon 1.3, with our own scripts for the force constants", "known_error": "In our test of r²SCAN near 300 K on 44 crystals that are bonded in three dimensions, it lay typically 13% above single crystals' measured values and 50% above polycrystals', and one in ten was off by a factor of 2. None of those was a metal or a magnet, or held hydrogen."}, "notes": ["The conductivity is a mean over directions, for the perfect lattice as it is at 0 K, whether or not that survives to this temperature.", "The force constants were fitted to the forces in 22 randomly displaced supercells, with Born charges found by perturbation theory with PBEsol+U, on the crystal as relaxed in that, with a U of 3.5 eV on Fe.", "The strongest bonds set the cubic forces' share, which says little of a loosely held atom.", "The carriers' medians are weighted by the heat that each mode carries, and that of the free path needn't be the product of the other two. These medians follow whichever modes still carry the heat, so more scattering can raise them.", "Branches are counted from the lowest at each wavevector.", "The phonons' mesh has 1,014 wavevectors, and a listed mode's share of the heat is that of all its equivalent wavevectors together. The modes nearest Γ also stand for the longer waves that the mesh misses, so their shares, and those of the lowest frequencies, depend on the mesh.", "Tunnelling between branches is in the conductivity, and is left out of the shares of the heat and of the medians.", "The heat capacity and the diffusivity too are the vibrations' alone.", "Wavevectors q are in the reciprocal axes of the conventional cell.", "The remaining notes are on the crystal's structure and ground state.", "r²SCAN can choose the wrong magnetic order, or give one to a crystal that really has none.", "r²SCAN puts the magnetic metals Cr, Fe and Co too low in energy beside many of their compounds, so this crystal's energy above the hull may be too high."], "caution": "The crystal's structure or ground state is in some doubt; see the notes after the results.", "values": {"conductivity_W_per_m_K": 3.2, "conductivity_by_axis_W_per_m_K": {"a": 3.8, "b": 3.8, "c": 2.0}, "isotopically_pure_conductivity_W_per_m_K": 3.2, "conductivity_in_100_nm_grains_W_per_m_K": 2.5, "conductivity_by_axis_within_one_100_nm_grain_W_per_m_K": {"a": 3.1, "b": 3.1, "c": 1.4}, "frequency_below_which_heat_is_carried_in_100_nm_grains_cm-1": {"50%": 74, "90%": 213}, "percent_of_heat_by_the_lowest_three_branches_in_100_nm_grains": 48, "lattice_thermal_diffusivity_mm2_per_s": 1.6, "isochoric_heat_capacity_MJ_per_m3_K": 2.03, "heat_carriers": {"median_free_path_nm": 11, "median_speed_km_per_s": 2.0, "median_lifetime_ps": 6.0, "percent_of_heat_capacity_that_carries_half_the_heat": 3.0}, "frequency_below_which_heat_is_carried_cm-1": {"50%": 64, "90%": 195}, "percent_of_heat_by_frequency_cm-1": {"0 to 25": 16, "25 to 50": 21, "50 to 75": 22, "75 to 100": 15, "100 to 125": 10, "125 to 150": 4, "150 to 175": 1, "175 to 200": 1, "200 to 225": 3, "225 to 250": 4, "over 250": 3}, "percent_of_heat_by_branch": {"1": 16, "2": 18, "3": 23, "4": 5, "5": 8, "6": 5, "7 to 27": 26}, "modes_that_carry_the_most_heat": [{"branch": 3, "at": "q = (0, 0, 1/3)", "equivalent_wavevectors": 2, "frequency_cm-1": 21, "speed_km_per_s": 3.6, "lifetime_ps": 130, "percent_of_heat": 4.5}, {"branch": 2, "at": "q = (1/13, 0, 0)", "equivalent_wavevectors": 4, "frequency_cm-1": 18, "speed_km_per_s": 2.8, "lifetime_ps": 64, "percent_of_heat": 3.1}, {"branch": 3, "at": "q = (1/13, 0, 0)", "equivalent_wavevectors": 4, "frequency_cm-1": 28, "speed_km_per_s": 4.5, "lifetime_ps": 22, "percent_of_heat": 2.8}, {"branch": 3, "at": "q = (1/13, 0, 1/3)", "equivalent_wavevectors": 8, "frequency_cm-1": 37, "speed_km_per_s": 4.3, "lifetime_ps": 12, "percent_of_heat": 2.2}, {"branch": 2, "at": "q = (1/13, 0, 1/3)", "equivalent_wavevectors": 8, "frequency_cm-1": 23, "speed_km_per_s": 2.6, "lifetime_ps": 23, "percent_of_heat": 1.6}, {"branch": 1, "at": "q = (1/13, 0, 1/3)", "equivalent_wavevectors": 8, "frequency_cm-1": 17, "speed_km_per_s": 2.1, "lifetime_ps": 37, "percent_of_heat": 1.6}, {"branch": 3, "at": "q = (1/13, 1/13, 1/3)", "equivalent_wavevectors": 8, "frequency_cm-1": 47, "speed_km_per_s": 4.0, "lifetime_ps": 8.8, "percent_of_heat": 1.3}, {"branch": 3, "at": "q = (1/13, 1/13, 0)", "equivalent_wavevectors": 4, "frequency_cm-1": 42, "speed_km_per_s": 4.4, "lifetime_ps": 12, "percent_of_heat": 1.3}], "heat_capacity_weighted_anharmonic_linewidth_percent_of_frequency": 3.4, "cubic_forces_at_classical_thermal_displacements_percent_of_harmonic": 21, "four_phonon_percent_of_heat_carrying_phonons_scattering": 15, "tunnelling_percent_of_conductivity": 7}, "structure": {"cell": {"a": 4.175, "c": 19.726}, "sites": [["Ba", "4e", 0, 0, 0.1695], ["Fe", "4c", 0, 0.5, 0], ["O", "2a", 0, 0, 0], ["Se", "4e", 0, 0, 0.4116], ["F", "4d", 0, 0.5, 0.25]], "relaxed_in": "r²SCAN", "starting_structure": "a measured one from the Crystallography Open Database"}, "ground_state": {"method": "r²SCAN", "program": "dft", "energy_above_hull_meV_per_atom": 31, "magnetic_order": "antiferromagnetic"}, "notes_on_the_results": {"notes": ["The forces are those of the antiferromagnetic state that was calculated, at 0 K. Its spins then have less symmetry than the crystal, so the fit averages the force constants over their domains, and misses the harmonic forces by 5.2%. Heat that the spins carry is left out, and so is their scattering of phonons. That scattering would lower the lattice's part, above all where the spins are disordered. In our test at 300 K, MnF₂, MnO and MnTe, and NiO and Fe₂O₃ with a U, came out at 0.7 to 1.4 times their measured conductivities, but Cr₂O₃ at 3.4 times.", "The conductivity would be 20% higher without four-phonon scattering, and 1% lower in the relaxation-time approximation.", "Our own correction for the longest sound waves, which phono3py's mesh samples poorly, gives 8% of the conductivity.", "The grains' walls are taken to scatter every phonon. The conductivity in grains includes 0.21 W/(m K) of tunnelling, which was calculated again with the walls' scattering added to the modes' widths. The values by axis within one grain include tunnelling.", "Tunnelling isn't calculated again for the mean values without four-phonon scattering and with one isotope of each element, but is held at 0.21 W/(m K).", "By the fitted force constants, the lowest optical mode at Γ is 76 cm⁻¹, moving the atoms mostly perpendicular to c, with 51% of its kinetic energy on Fe and 35% on Ba; and the lowest mode of the waves that double the cell, at the zone-boundary point q = (0, 0, 1), is 42 cm⁻¹, moving the atoms mostly perpendicular to c, with 42% of its kinetic energy on Fe, 35% on Se and 19% on Ba. A mode can be low because its atoms are heavy, so these shares needn't show which atom is held most loosely.", "A separate calculation of its harmonic spectrum, by frozen waves, found no imaginary mode at its own wavevectors.", "The remaining notes are on the crystal's structure and ground state.", "Without a U, the gap in r²SCAN of a compound with moments on an open d shell can be several times too narrow."]}, "run_times": {"this_property": ["Drawing of randomly displaced supercells: 2 s on 4 vCPUs (AMD EPYC).", "r²SCAN single point, 26 runs (spin-polarised): from 67 s (108 atoms, 4 k-points) to 7.2 min (180 atoms, 2×2×2 k-mesh) on 16 vCPUs (AMD EPYC), summing to 77 min.", "PBEsol+U single point, 3 runs (36 atoms, spin-polarised): from 16 s (18 k-points) to 25 s (75 k-points) on 16 vCPUs (AMD EPYC), summing to 59 s.", "PBEsol+U search for the lowest filling of the orbitals (36 atoms, 9 k-points, spin-polarised, light settings): 80 s on 16 vCPUs (AMD EPYC).", "PBEsol+U relaxation (36 atoms, 18 k-points, spin-polarised, 6 steps): 36 s on 16 vCPUs (AMD EPYC).", "PBEsol+U single point with band energies, 3 runs (36 atoms, 75 k-points, spin-polarised): from 59 s (bands at 35 k-points) to 79 s (bands at 61 k-points) on 16 vCPUs (AMD EPYC), summing to 3.5 min.", "PBEsol+U DFPT permittivity and Born charges with their ground state (36 atoms, 24 k-points, 192-point k-mesh for the field's response in a reduced basis, spin-polarised): 23 min on 32 vCPUs (Intel Xeon).", "phono3py and FourPhonon, phonon Boltzmann transport with three-phonon scattering and randomly sampled four-phonon processes, after a fit of force constants to given forces (9 atoms, 1,014 three-phonon q-points): 3.1 min on 16 vCPUs (Intel Xeon).", "Together these used 35 vCPU-hours."]}}